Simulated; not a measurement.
{"formula": "Pb2ZrTiO6", "space_group": "R3m", "property": "a dopant's or impurity's charge states, levels and formation energy", "of": {"defect": "Nb on Zr's site"}, "series": ["Guests on Zr's site in Pb2ZrTiO6 (R3m)", "Nb on Zr's site in different crystals"], "results": {"r²SCAN": {"method": {"name": "r²SCAN supercell at one k-point, searched from several starting structures in PBEsol, corrected for its size, and set against HSE06's band edges, with the energies of the states that are stable or nearly so from a larger supercell of 130 atoms", "program": "VASP 6.6.1 for the supercells and the alignment of the band edges, and our DFT code for the host's permittivities, gap in HSE06 and competing phases, with our own scripts for the search, the relaxations and the size correction", "known_error": "As it's run here, against 33 measured levels of 4d and 5d metals on a site (21 in Si or Ge), this method was 0.18 eV off on average, or 14% of the gap (35% at worst), and mostly too high, where guessing mid-gap is 26% off. Any that it didn't find in the gap (5) count as at its edge. That passed our mark. As it's run here, 16 levels of single donors were 0.12 eV from measured ones on average, or 39% of their mean depth. It gave no value for 4 more, which may be the harder ones. The tests of the method as it's run here weren't blind: the calculation, and our rules for which values count, were refined after results on those cases had been seen, though nothing was fitted to them. With earlier builds and no larger supercell, a blind test missed our pass mark on 20 donors, whose depths were 0.15 eV from measured ones on average (75% of the mean depth). Formation energies were checked only for 8 interstitial 3d metals in Si, and were 0.43 eV (16%) from measured ones on average, and mostly too low.", "formation_energies": "They are VASP's, all raised by 0.01 eV, which is our DFT code's difference from it on single points at a charge of +1, each with its own elements. That is because VASP's PAW files here are lighter."}, "values": {"host_band_gap_in_HSE06_eV": 3.88, "stable_charges": [1, 0, -1], "transition_levels": [{"charges": "+1/0", "above_valence_band_eV": 3.34, "below_conduction_band_eV": 0.54}, {"charges": "0/-1", "above_valence_band_eV": 3.36, "below_conduction_band_eV": 0.52}], "formation_energy_with_fermi_level_at_valence_band_top_eV": {"+1": -2.43, "0": 0.91, "-1": 4.27}, "formation_energy_with_fermi_level_in_mid_gap_eV": -0.49, "growth_for_these_energies": {"favours_the_defect": "most", "chemical_potentials_from_elements_at_0_K_eV": {"Nb": -4.46, "Zr": -6.26}, "in_equilibrium_with": ["the phases into which the crystal would decompose, in its place", "elemental Pb", "solid PbO from the Materials Project", "solid Pb₁₄Nb₁₀O₃₉ from the Materials Project", "solid ZrO₂ from the Materials Project"]}, "unpaired_electrons": {"+1": 0, "0": 1, "-1": 2}, "capture_of_a_carrier": {"charge_before": 0, "captures": "hole", "zero_phonon_line_eV": 3.34, "relaxation_energy_eV": 0.57, "mean_phonon_energy_meV": 56, "huang_rhys_factor": null, "classical_barrier_to_nonradiative_capture_eV": 3.37, "emission_peak_if_radiative_eV": 2.77, "emission_width_at_300_K_eV": 0.47}}, "bader_charges": {"method": "Bader's partition of r²SCAN's density in our DFT code, on VASP's structures and spins, in units of e. They are usually much smaller than formal charges.", "by_the_cell's_charge": {"+1": {"guest": 2.82, "atom_that_it_replaces": 2.64, "nearest_neighbours": [{"element": "O", "count": 6, "mean_charge": -1.25, "in_the_perfect_crystal": -1.3}]}, "0": {"guest": 2.69, "atom_that_it_replaces": 2.64, "nearest_neighbours": [{"element": "O", "count": 6, "mean_charge": -1.27, "in_the_perfect_crystal": -1.3}]}, "−1": {"guest": 2.58, "atom_that_it_replaces": 2.64, "nearest_neighbours": [{"element": "O", "count": 6, "mean_charge": -1.28, "in_the_perfect_crystal": -1.3}]}}}, "second_code": {"method": "Our DFT code repeated the stable states in r²SCAN as single points on VASP's structures and spins, with its own PAW files and its own energies of the elements. It then searched each for a lower electronic state, with the spin free and the atoms held. The structures, the band edges, any change in a larger supercell and any hydrogen-like estimate are taken from the first calculation, so those aren't checked.", "levels_above_valence_band": {"(+1/0)": {"VASP_eV": 3.34, "dft_eV": 3.36, "difference_as_percent_of_the_gap": 0.6}, "(0/−1)": {"VASP_eV": 3.36, "dft_eV": 3.38, "difference_as_percent_of_the_gap": 0.5}}, "formation_energy_from_the_elements_in_mid_gap": {"VASP_eV": 1.29, "dft_eV": 1.3, "difference_as_percent": 0.6}, "search_by_charge": {"+1": "It found no state more than 0.05 eV lower.", "0": "It found no state more than 0.05 eV lower.", "−1": "It found no state more than 0.05 eV lower."}}, "g0w0": {"method": "Our DFT code ran G₀W₀ from r²SCAN, without spin–orbit coupling, on the host's own cell, with a k-mesh of 4×4×4, and on the defect's closed shells, with the supercell's 60 sites and one k-point. A closed shell's quasiparticle gives the level with the atoms held, and our own code corrects that for the cell's size, taking its charge as a point. VASP's energy of the relaxation that follows is added where an electron leaves, and subtracted where one arrives. A level that takes several electrons at once is the mean of its steps. These levels weren't converged in the cell's size or checked against measurements, and a d or f level can depend strongly on the functional from which G₀W₀ starts.", "host's_gap_eV": 4.11, "levels": {"(+1/0)": {"r²SCAN's_level_as_percent_of_HSE06's_gap": 86, "G₀W₀'s_level_above_its_valence_band_eV": 3.8, "as_percent_of_its_gap": 93, "steps": [{"from_charge": 1, "to_charge": 0, "G₀W₀'s_level_with_the_atoms_held_eV": 4.13, "r²SCAN's_relaxation_energy_eV": 0.33, "change_in_a_larger_supercell_eV": 0.01}]}}}}, "HSE06": {"method": {"name": "HSE06 supercell at one k-point, with the atoms relaxed from where r²SCAN left them after a search in PBEsol, and also from where the other hybrid did, and corrected for its size, with r²SCAN's changes of energy in a larger supercell of 130 atoms", "program": "Our DFT code, after the semilocal runs in VASP 6.6.1, with our own scripts for the search, the relaxations and the size correction", "known_error": "As it's run here, against 33 measured levels of 4d and 5d metals on a site (21 in Si or Ge), this method was 0.12 eV off on average, or 10% of the gap (32% at worst), and mostly too high, where guessing mid-gap is 26% off. Any that it didn't find in the gap (6) count as at its edge. That passed our mark. As it's run here, 19 levels of single donors were 0.10 eV from measured ones on average, or 32% of their mean depth. It gave no value for 1 more, which may be the harder ones. The tests of the method as it's run here weren't blind: the calculation, and our rules for which values count, were refined after results on those cases had been seen, though nothing was fitted to them. With an earlier build of VASP, no larger supercell and the atoms held, a blind test missed our pass mark on 20 donors, whose depths were 0.13 eV from measured ones on average (59% of the mean depth)."}, "values": {"host_band_gap_eV": 3.92, "stable_charges": [1, 0, -1], "transition_levels": [{"charges": "+1/0", "above_valence_band_eV": 3.25, "below_conduction_band_eV": 0.66}, {"charges": "0/-1", "above_valence_band_eV": 3.43, "below_conduction_band_eV": 0.49}], "capture_of_a_carrier": {"charge_before": 0, "captures": "hole", "zero_phonon_line_eV": 3.25, "relaxation_energy_eV": 0.87, "mean_phonon_energy_meV": 78, "huang_rhys_factor": 11.0, "classical_barrier_to_nonradiative_capture_eV": 1.65, "emission_peak_if_radiative_eV": 2.39, "emission_width_at_300_K_eV": 0.64}}}, "DD-RSH-CAM": {"method": {"name": "DD-RSH-CAM supercell at one k-point, with the atoms relaxed from where r²SCAN left them after a search in PBEsol, and also from where the other hybrid did, and corrected for its size, with r²SCAN's changes of energy in a larger supercell of 130 atoms", "program": "Our DFT code, after the semilocal runs in VASP 6.6.1, with our own scripts for the search, the relaxations and the size correction", "known_error": "As it's run here, against 31 measured levels of 4d and 5d metals on a site (21 in Si or Ge), this method was 0.17 eV off on average, or 13% of the gap (32% at worst), and mostly too high, where guessing mid-gap is 25% off. Any that it didn't find in the gap (6) count as at its edge. That passed our mark. It gave no value for 2 more. As it's run here, 20 levels of single donors were 0.15 eV from measured ones on average, or 50% of their mean depth, and mostly too deep. The tests of the method as it's run here weren't blind: the calculation, and our rules for which values count, were refined after results on those cases had been seen, though nothing was fitted to them. With an earlier build of VASP, no larger supercell and the atoms held, a blind test missed our pass mark on 17 donors, whose depths were 0.19 eV from measured ones on average (79% of the mean depth)."}, "values": {"host_band_gap_eV": 4.42, "stable_charges": [1, 0, -1], "transition_levels": [{"charges": "+1/0", "above_valence_band_eV": 3.28, "below_conduction_band_eV": 1.14}, {"charges": "0/-1", "above_valence_band_eV": 3.64, "below_conduction_band_eV": 0.77}], "capture_of_a_carrier": {"charge_before": 0, "captures": "hole", "zero_phonon_line_eV": 3.28, "relaxation_energy_eV": 1.0, "mean_phonon_energy_meV": 79, "huang_rhys_factor": 12.6, "classical_barrier_to_nonradiative_capture_eV": 1.3, "emission_peak_if_radiative_eV": 2.28, "emission_width_at_300_K_eV": 0.69}}}}, "agreement": "The functionals r²SCAN, HSE06 and DD-RSH-CAM agree that this defect can turn positive (a donor level) or negative (an acceptor level), and that it is stable at a charge of +1, 0 and −1. A level counts here however deep it is, and needn't dope the crystal. Of the levels that can be compared, (+1/0) differs most: r²SCAN, HSE06 and DD-RSH-CAM put it 86%, 83% and 74% of the way up their gaps, and differ by 12% of the gap. These results aren't independent: the hybrids start from r²SCAN's structures and spins, or from each other's, and try no other charge, and r²SCAN takes HSE06's band edges.", "formation_energy_from_the_elements_in_mid_gap": {"about": "The guest comes from its element at 0 K, and any atom that it replaces returns to its own, so no compound limits their chemical potentials. The Fermi level is in the middle of HSE06's gap, and each method has its own lowest charge there. The elements have r²SCAN's structures and magnetic orders in each method, but for weak moments and moves worth under 0.05 eV, and any change that r²SCAN found in a larger supercell is added in each. Unless it's noted otherwise, the r²SCAN and rev-vdW-DF2 values are VASP's, shifted by our DFT code's difference from it on single points in r²SCAN. The HSE06 value comes from the same code and supercells as its levels, with no dispersion forces. The rev-vdW-DF2 value comes from single points in VASP on r²SCAN's structures and spins, at each charge within 0.5 eV of the lowest in r²SCAN. HSE06's and rev-vdW-DF2's formation energies haven't been checked against measurements. HSE06's value rests on elemental Nb and Zr, and a hybrid is poorly suited to a metal with partly filled d bands.", "r²SCAN": {"program": "VASP, shifted towards our DFT code", "charge": 1, "energy_eV": 1.3}, "HSE06": {"program": "our DFT code", "charge": 1, "energy_eV": 1.34, "by_charge_with_fermi_level_at_valence_band_top_eV": {"+1": -0.62, "0": 2.63, "−1": 6.06}}, "rev-vdW-DF2": {"program": "VASP, shifted towards our DFT code", "charge": 1, "energy_eV": 1.29}, "agreement": {"on_the_sign": "they agree", "spread_eV": 0.05, "spread_as_percent_of_the_mean_size": 4}}, "explaining_quantities": {"about": "These are for the first supercell, and the charges that came out stable, except those whose energy is only an estimate. Each functional relaxes from the last one's structure, and stops once it's predicted to gain under 8 meV more (16 in r²SCAN, after its first step), so distances may be a few hundredths of an Å off its own minimum, or still the last one's. One k-point can split bonds that should be equal, by as much as 6% for a soft centre in a narrow gap, and so a splitting of that size doesn't show a real distortion. A guest's move off its site may be false too. Orbitals are Kohn–Sham ones at the supercell's one k-point, which misses the band edges, and count from that functional's own valence-band top with no correction for the cell's charge, so they aren't transition levels. The nearest atoms needn't all be bonded.", "host_band_edges_on_r²SCAN's_structure_with_the_mean_potentials_aligned": {"r²SCAN": {"valence_band_top_eV": 0.0, "conduction_band_bottom_eV": 2.99}, "HSE06": {"valence_band_top_eV": -0.43, "conduction_band_bottom_eV": 3.45}}, "host_static_permittivity_in_r²SCAN_principal_values": [30.0, 177.4, 177.4], "r²SCAN": {"moments_and_shares": "within VASP's atomic spheres", "nearest_atoms_of_the_replaced_atom_Å": {"O": [2.02, 2.02, 2.02, 2.19, 2.19, 2.2]}, "by_charge": {"+1": {"nearest_atoms_Å": {"O": [1.88, 1.89, 1.89, 2.15, 2.16, 2.17]}, "guest_off_its_site_Å": 0.02, "largest_move_of_a_host_atom_Å": 0.13, "the_cell's_moment_μB": 0, "highest_filled_orbital": {"eV": -0.26, "percent_on_the_guest": 0}, "lowest_empty_orbital": {"eV": 3.04, "percent_on_the_guest": 7}}, "0": {"nearest_atoms_Å": {"O": [1.86, 1.98, 2.01, 2.1, 2.11, 2.17]}, "guest_off_its_site_Å": 0.06, "largest_move_of_a_host_atom_Å": 0.3, "the_cell's_moment_μB": 1, "moment_on_the_guest_μB": 0.32, "highest_filled_orbital": {"eV": 2.64, "percent_on_the_guest": 30}, "lowest_empty_orbital": {"eV": 3.09, "percent_on_the_guest": 12}}, "-1": {"nearest_atoms_Å": {"O": [1.95, 1.96, 2.05, 2.09, 2.12, 2.12]}, "guest_off_its_site_Å": 0.05, "largest_move_of_a_host_atom_Å": 0.25, "the_cell's_moment_μB": 2, "moment_on_the_guest_μB": 0.55, "highest_filled_orbital": {"eV": 2.78, "percent_on_the_guest": 25}, "lowest_empty_orbital": {"eV": 3.11, "percent_on_the_guest": 2}}}}, "HSE06": {"moments_and_shares": "Hirshfeld's and Voronoi's, in our DFT code", "nearest_atoms_of_the_replaced_atom_Å": {"O": [2.0, 2.01, 2.01, 2.21, 2.21, 2.22]}, "by_charge": {"+1": {"nearest_atoms_Å": {"O": [1.86, 1.87, 1.87, 2.16, 2.17, 2.19]}, "guest_off_its_site_Å": 0.01, "largest_move_of_a_host_atom_Å": 0.15, "the_cell's_moment_μB": 0, "highest_filled_orbital": {"eV": -0.26, "percent_on_the_guest": 0}, "lowest_empty_orbital": {"eV": 4.03, "percent_on_the_guest": 8}}, "0": {"nearest_atoms_Å": {"O": [1.85, 1.89, 1.93, 2.01, 2.19, 2.24]}, "guest_off_its_site_Å": 0.04, "largest_move_of_a_host_atom_Å": 0.2, "the_cell's_moment_μB": 1, "moment_on_the_guest_μB": 0.02, "highest_filled_orbital": {"eV": 2.35, "percent_on_the_guest": 1}, "lowest_empty_orbital": {"eV": 4.1, "percent_on_the_guest": 7}}, "-1": {"nearest_atoms_Å": {"O": [1.88, 2.03, 2.05, 2.08, 2.15, 2.17]}, "guest_off_its_site_Å": 0.06, "largest_move_of_a_host_atom_Å": 0.29, "the_cell's_moment_μB": 2, "moment_on_the_guest_μB": 0.69, "highest_filled_orbital": {"eV": 2.54, "percent_on_the_guest": 49}, "lowest_empty_orbital": {"eV": 4.1, "percent_on_the_guest": 6}}}}, "DD-RSH-CAM": {"moments_and_shares": "Hirshfeld's and Voronoi's, in our DFT code", "nearest_atoms_of_the_replaced_atom_Å": {"O": [2.0, 2.0, 2.01, 2.22, 2.22, 2.23]}, "by_charge": {"+1": {"nearest_atoms_Å": {"O": [1.85, 1.86, 1.86, 2.17, 2.18, 2.19]}, "guest_off_its_site_Å": 0.02, "largest_move_of_a_host_atom_Å": 0.16, "the_cell's_moment_μB": 0, "highest_filled_orbital": {"eV": -0.23, "percent_on_the_guest": 0}, "lowest_empty_orbital": {"eV": 4.68, "percent_on_the_guest": 12}}, "0": {"nearest_atoms_Å": {"O": [1.84, 1.88, 1.91, 2.0, 2.2, 2.25]}, "guest_off_its_site_Å": 0.04, "largest_move_of_a_host_atom_Å": 0.21, "the_cell's_moment_μB": 1, "moment_on_the_guest_μB": 0.01, "highest_filled_orbital": {"eV": 1.58, "percent_on_the_guest": 1}, "lowest_empty_orbital": {"eV": 4.78, "percent_on_the_guest": 9}}, "-1": {"nearest_atoms_Å": {"O": [1.87, 2.03, 2.04, 2.08, 2.17, 2.21]}, "guest_off_its_site_Å": 0.05, "largest_move_of_a_host_atom_Å": 0.29, "the_cell's_moment_μB": 2, "moment_on_the_guest_μB": 0.75, "highest_filled_orbital": {"eV": 2.27, "percent_on_the_guest": 58}, "lowest_empty_orbital": {"eV": 4.76, "percent_on_the_guest": 8}}}}}, "structure": {"host": {"relaxed_in": "r²SCAN", "relaxed_by": "our DFT code", "cell": {"a": 5.734, "c": 14.243}, "sites": [["Pb", "3a", 0, 0, 0], ["Pb", "3a", 0, 0, 0.4975], ["Zr", "3a", 0, 0, 0.7297], ["Ti", "3a", 0, 0, 0.2297], ["O", "9b", 0.1667, 0.8333, 0.2936], ["O", "9b", 0.1768, 0.8232, 0.7988]], "starting_structure": "a calculated one from the Materials Project"}, "defect_in_r²SCAN": {"supercell_vectors_Å": [[5.734, -6.621, -4.748], [-2.867, 8.276, -4.748], [5.734, 6.621, 4.748]], "the_16_nearest_atoms_from_the_guest_by_charge_Å": {"+1": [["O", 1.42, -0.83, 0.93], ["O", -0.02, 1.65, 0.91], ["O", -1.44, -0.83, 0.92], ["O", -0.02, -1.6, -1.43], ["O", 1.4, 0.81, -1.43], ["O", -1.42, 0.82, -1.43], ["Pb", 0.01, 0.02, -3.33], ["Pb", 2.87, -1.64, -0.96], ["Pb", -2.87, -1.65, -0.96], ["Pb", -0.02, 3.31, -0.96], ["Pb", -0.01, -3.34, 1.41], ["Pb", -2.88, 1.69, 1.42], ["Pb", 2.9, 1.68, 1.42], ["Pb", 0.0, 0.01, 3.79], ["Ti", 0.0, -3.28, -2.38], ["Ti", 2.85, 1.65, -2.38]], "0": [["O", 1.29, -0.87, 1.02], ["O", -0.09, 1.7, 1.0], ["O", -1.59, -0.73, 1.0], ["O", 1.41, 0.82, -1.31], ["O", -0.15, -1.6, -1.36], ["O", -1.42, 0.88, -1.39], ["Pb", -0.15, 0.0, -3.31], ["Pb", -2.82, -1.63, -0.92], ["Pb", -0.08, 3.3, -0.92], ["Pb", 2.95, -1.67, -0.97], ["Pb", -2.79, 1.73, 1.42], ["Pb", 0.15, -3.29, 1.41], ["Pb", 2.97, 1.65, 1.42], ["Pb", 0.09, 0.06, 3.82], ["Ti", 2.79, 1.66, -2.35], ["Ti", -2.85, -1.61, 2.37]], "-1": [["O", 1.33, -0.96, 1.06], ["O", -0.06, 1.66, 1.04], ["O", -1.54, -0.82, 1.08], ["O", 1.46, 0.76, -1.28], ["O", -0.13, -1.63, -1.34], ["O", -1.43, 0.81, -1.34], ["Pb", -0.15, -0.01, -3.29], ["Pb", -2.83, -1.61, -0.91], ["Pb", -0.08, 3.35, -0.9], ["Pb", 2.93, -1.64, -0.93], ["Pb", 0.13, -3.25, 1.44], ["Pb", -2.79, 1.74, 1.44], ["Pb", 2.96, 1.65, 1.44], ["Pb", 0.09, 0.07, 3.85], ["Ti", 2.79, 1.63, -2.33], ["Ti", -2.81, -1.62, 2.36]]}}}, "notes": {"on all the methods": ["Charges from +1 to −1 were calculated, in a supercell of 60 atoms whose images lie 10.0 Å apart. There, at one mean-value k-point, away from Γ, VASP relaxed 42 defect structures with PBEsol, and then, with r²SCAN, the best at each charge that the defect held. A relaxation stops, often at its first step in the second functional, once it is predicted to gain under 4 meV more in the first or 8 meV in the second (16 after its first step), and that gain is counted. One that runs out of steps may have up to 50 meV left. The size correction (after Kumagai and Oba) uses a static permittivity of 30 to 177 by axis. Of the structures in PBEsol, 28 began from random distortions, at charges of +1, 0 and −1. Where PBEsol left other forms near the best there, the lowest few were relaxed in r²SCAN too. That stage found no clearly lower state that is counted.", "Only the nearest neighbours are listed, so longer bonds may be left out.", "Every value leaves out spin–orbit coupling, which in r²SCAN narrows the host's gap by 0.03 eV (1%).", "The host was relaxed with its symmetry kept. On a coarser k-mesh that both codes took, VASP's gap with the supercell's PAW files differs from our DFT code's in HSE06 by −0.056 eV (−1.4%), and in DD-RSH-CAM by +0.013 eV (+0.3%). The conduction-band bottom is set by our DFT code's gap, so depths below it from VASP's cells would change by as much against VASP's own.", "DD-RSH-CAM's share of exact exchange comes from the electronic permittivity in r²SCAN, and wasn't made self-consistent. Fitted to the screening in the random-phase approximation on r²SCAN's bands, its inverse range is 1.40 Å⁻¹.", "The search can still miss a lower structure. In 91 settled defects of a random sample, twelve further random starting structures at each charge that they held lowered the least energy at some Fermi level by over 0.1 eV in 11, in r²SCAN's first supercell. The median of those falls was 0.4 eV (17% of the gap), and the largest 1.9 eV. Counting unstable charges too, 27 of 424 states fell by over 0.1 eV. This record's values include no such further random structures.", "To scale any error here, 0.1 eV is 2.6% of this crystal's gap in HSE06. The tests and other runs of ours that the methods' notes cite mostly used earlier builds of the programs."], "on r²SCAN": ["Aligned by the mean electrostatic potential, HSE06's valence-band top lies 0.43 eV below r²SCAN's, and its conduction-band bottom 0.46 eV above r²SCAN's, whose gap is 2.99 eV with the supercell's settings. Unless it is said below, a deep level stays put while those edges move, so its depth changes by that edge's shift.", "With r²SCAN, VASP also relaxed the states that are stable or nearly so in a larger supercell, of 130 atoms whose images lie 12.8 Å apart, and corrected them likewise. That changed their energies by +0.02 eV at +1, +0.02 eV at 0, −0.05 eV at 0 with the electron trapped and +0.01 eV at −1. The results include those changes, while the structures and the relaxation that follows a capture are the first cell's. Any other charge takes the change of the nearest one that was repeated without a trapped carrier. Counting from the valence-band top, the first cell alone gave (+1/0) at 3.34 eV; (0/−1) at 3.37 eV.", "At a charge of +1, it has 6 O at 1.88 to 2.17 Å, where Zr had 6 O at 2.01 to 2.21 Å. At a charge of 0, with one unpaired electron and 63% of the atoms' spin on one Nb and two Ti, it has 6 O at 1.86 to 2.17 Å, where Zr had 6 O at 2.01 to 2.21 Å. At a charge of −1, with two unpaired electrons and 60% of the atoms' spin on one Nb and three Ti, it has 6 O at 1.95 to 2.12 Å, where Zr had 6 O at 2.01 to 2.21 Å.", "These energies put the crystal 31 meV per atom above its competing phases of other formulas, so it is taken as level with them, which narrows the chemical potentials' range or fixes them.", "At a charge of 0 the defect can capture a hole from the valence-band top, which frees 3.34 eV. The atoms then move, by 6.8 amu^½ Å in mass-weighted distance, and give 0.57 eV to phonons, so the emission peaks at 2.77 eV. Of that relaxation, 0.30 eV is the correction for the cell's size, mostly for the ions' polarisation beyond it. The motion and its forces are only those within the cell. By the forces that set off that motion, the phonons' mean energy is 56 meV. That makes the band 0.42 eV wide at half its height in the cold, and 0.47 eV at 300 K. The two states' parabolas cross 3.4 eV up, which is the classical barrier to capture without light. Any error in HSE06's gap passes into these energies. Stiff modes rule the phonons' mean energy, and far softer ones the atoms' motion, so that Huang–Rhys factor can't be trusted. This isn't the light of a transition within Nb's own d or f shells, which wasn't calculated. In our tests of an earlier version of this method in GaN, emission peaks were 0.15 to 0.9 eV too low, or 4 to 26% of its gap.", "Where Nb has a partly filled d or f shell, its levels are less sure, since r²SCAN misplaces such a shell.", "O₂ is taken as no richer than at 1000 K and 1 bar, and all else is at 0 K. With the Fermi level less than 2.43 eV above the valence-band top its energy is below zero, so it would form until it had pushed the Fermi level back.", "By this method, the last electron at a charge of −1 is bound hardly more deeply, if at all, than one that traps itself in the perfect crystal, which gains 0.39 eV with its self-interaction avoided. So it may belong or pass to the host, and that charge may not be stable. The charge 0 is stable by only 0.01 eV, which is within this method's error, so it may not be stable at all. In such a compound of Pb and Ti, HSE06's gap may be too wide as well as too narrow, and the levels' depths err with it. The edges' error also passes into the formation energies of charged states, and of those with a shallow or localised carrier.", "The chemical potentials rest on energies at 0 K in r²SCAN, by our DFT code, of the elements, the host and any competing phases, each relaxed within its symmetry and searched for lower magnetic states in small cells. Those phases were picked from lists of known and predicted crystals by earlier calculations and learned potentials' estimates, so one may have been missed. Unmeasured cells that seem to be only the host with a little of the guest weren't counted.", "The potentials depend on a compound of which our lists have no measured structure. If it isn't really so stable, the defect would usually cost less."], "on HSE06": ["Our DFT code then relaxed the perfect cell and five of the defect's structures in HSE06, on the same lattice. The perfect cell's atoms moved by up to 0.04 Å, which gained 0.07 eV, and the defect's structures were given the same moves beforehand. The valence-band top and the gap of 3.92 eV are HSE06's by our DFT code for the crystal's own cell, whose atoms were relaxed likewise, but on a k-mesh and with its symmetry kept. That widened the gap by 0.04 eV.", "At each structure's end our DFT code searched for a lower electronic state, with the net spin free. The atoms were held in that search, so it can miss a state that is lower only once they have moved. For the states that count it found none more than 0.03 eV lower.", "At a charge of −1 the defect was also relaxed from the structure and spin that it has in DD-RSH-CAM, which gave the state that counts, whose gain on relaxing is from there.", "With r²SCAN, VASP also relaxed the states that are stable or nearly so in a larger supercell, of 130 atoms whose images lie 12.8 Å apart, and corrected them likewise. That changed their energies by +0.02 eV at +1, +0.02 eV at 0 and +0.01 eV at −1. HSE06 wasn't run in that cell, and its energies at those charges are given the same changes. Any other charge takes the change of the nearest one that was repeated without a trapped carrier. Where its own electron is spread and not trapped, that state takes the change of the one without it.", "As the Fermi level rises through the gap, the defect's charge goes from +1 to 0, then −1. (+1/0) lies 3.25 eV above the valence-band top and 0.66 eV below the conduction-band bottom. (0/−1) lies 3.43 eV above the valence-band top and 0.49 eV below the conduction-band bottom.", "Counting from the valence-band top, the study from r²SCAN's energies, in HSE06's gap of 3.88 eV on r²SCAN's structure, has (+1/0) at 3.34 eV; (0/−1) at 3.36 eV.", "At a charge of +1, it has 6 O at 1.86 to 2.19 Å, where Zr had 6 O at 2.00 to 2.23 Å. At a charge of 0, with one unpaired electron and 82% of the atoms' spin on one Ti, it has 6 O at 1.85 to 2.24 Å, where Zr had 6 O at 2.00 to 2.23 Å. At a charge of −1, with two unpaired electrons and 75% of the atoms' spin on one Ti and one Nb, it has 6 O at 1.88 to 2.17 Å, where Zr had 6 O at 2.00 to 2.23 Å.", "The defect's own relaxation in HSE06 gained 0.02 eV at +1, 0.05 eV at 0 and 0.02 eV at −1.", "At a charge of 0 the defect can capture a hole from the valence-band top, which frees 3.25 eV. The atoms then move, by 2.6 amu^½ Å in mass-weighted distance, and give 0.87 eV to phonons, so the emission peaks at 2.39 eV. Of that relaxation, 0.24 eV is the correction for the cell's size, mostly for the ions' polarisation beyond it. The motion and its forces are only those within the cell. By the forces that set off that motion, the phonons' mean energy is 78 meV, and so the Huang–Rhys factor is 11. That makes the band 0.61 eV wide at half its height in the cold, and 0.64 eV at 300 K. The two states' parabolas cross 1.7 eV up, which is the classical barrier to capture without light. Any error in HSE06's gap passes into these energies. Stiff modes rule the phonons' mean energy, so the Huang–Rhys factor is a lower bound. This isn't the light of a transition within Nb's own d or f shells, which wasn't calculated. This hybrid's light, as it's calculated here, wasn't checked against measurement.", "Where Nb has a partly filled d or f shell, its levels are less sure, since its starting structures and spins come from semilocal functionals, and a hybrid too can misplace such a shell.", "The charge 0 is stable by only 0.09 eV, which is within this method's error, so it may not be stable at all. In the study in r²SCAN, the last electron at a charge of −1 is bound hardly more deeply, if at all, than one that traps itself in the perfect crystal, which gains 0.39 eV with its self-interaction avoided. So it may belong or pass to the host, and that charge may not be stable. In such a compound of Pb and Ti, HSE06's gap may be too wide as well as too narrow, and the levels' depths err with it."], "on DD-RSH-CAM": ["Our DFT code then relaxed the perfect cell and five of the defect's structures in DD-RSH-CAM, on the same lattice. The perfect cell's atoms moved by up to 0.06 Å, which gained 0.17 eV, and the defect's structures were given the same moves beforehand. The valence-band top and the gap of 4.42 eV are DD-RSH-CAM's by our DFT code for the crystal's own cell, whose atoms were relaxed likewise, but on a k-mesh and with its symmetry kept. That widened the gap by 0.05 eV. DD-RSH-CAM's share of exact exchange falls from 100% at short range to 16% at long range, which is the inverse of the crystal's electronic permittivity, and is half way between at 0.3 Å. Where a band edge is made of d levels whose shell isn't full, DD-RSH-CAM's gap can be far too wide: by 1 to 3 eV in the monoxides from MnO to NiO (Liu et al., 2020, J. Phys.: Condens. Matter 32, 015502). In our tests it is 0.7 eV too wide in TiO₂, whose shell is empty, and in LiCoO₂, whose cobalt has no moment, it is 6.5 eV where HSE06 gives 4.2.", "At each structure's end our DFT code searched for a lower electronic state, with the net spin free. The atoms were held in that search, so it can miss a state that is lower only once they have moved. For the states that count it found none more than 0.03 eV lower.", "At a charge of −1 the defect was also relaxed from the structure and spin that it has in HSE06, which gave no clearly lower state that it holds tightly.", "With r²SCAN, VASP also relaxed the states that are stable or nearly so in a larger supercell, of 130 atoms whose images lie 12.8 Å apart, and corrected them likewise. That changed their energies by +0.02 eV at +1, +0.02 eV at 0 and +0.01 eV at −1. DD-RSH-CAM wasn't run in that cell, and its energies at those charges are given the same changes. Any other charge takes the change of the nearest one that was repeated without a trapped carrier. Where its own electron is spread and not trapped, that state takes the change of the one without it.", "As the Fermi level rises through the gap, the defect's charge goes from +1 to 0, then −1. (+1/0) lies 3.28 eV above the valence-band top and 1.14 eV below the conduction-band bottom. (0/−1) lies 3.64 eV above the valence-band top and 0.77 eV below the conduction-band bottom.", "Counting from the valence-band top, the study from r²SCAN's energies, in HSE06's gap of 3.9 eV, has (+1/0) at 3.34 eV; (0/−1) at 3.36 eV. That puts (+1/0) 0.54 eV and (0/−1) 0.52 eV below HSE06's conduction-band bottom.", "At a charge of +1, it has 6 O at 1.85 to 2.19 Å, where Zr had 6 O at 1.99 to 2.24 Å. At a charge of 0, with one unpaired electron and 85% of the atoms' spin on one Ti, it has 6 O at 1.84 to 2.25 Å, where Zr had 6 O at 1.99 to 2.24 Å. At a charge of −1, with two unpaired electrons and 78% of the atoms' spin on one Ti and one Nb, it has 6 O at 1.87 to 2.21 Å, where Zr had 6 O at 1.99 to 2.24 Å.", "The defect's own relaxation in DD-RSH-CAM gained 0.04 eV at +1, 0.10 eV at 0 and 0.91 eV at −1.", "At a charge of 0 the defect can capture a hole from the valence-band top, which frees 3.28 eV. The atoms then move, by 2.6 amu^½ Å in mass-weighted distance, and give 1.00 eV to phonons, so the emission peaks at 2.28 eV. Of that relaxation, 0.24 eV is the correction for the cell's size, mostly for the ions' polarisation beyond it. The motion and its forces are only those within the cell. By the forces that set off that motion, the phonons' mean energy is 79 meV, and so the Huang–Rhys factor is 13. That makes the band 0.66 eV wide at half its height in the cold, and 0.69 eV at 300 K. The two states' parabolas cross 1.3 eV up, which is the classical barrier to capture without light. Any error in DD-RSH-CAM's gap passes into these energies. Stiff modes rule the phonons' mean energy, so the Huang–Rhys factor is a lower bound. This isn't the light of a transition within Nb's own d or f shells, which wasn't calculated. This hybrid's light, as it's calculated here, wasn't checked against measurement.", "Where Nb has a partly filled d or f shell, its levels are less sure, since its starting structures and spins come from semilocal functionals, and a hybrid too can misplace such a shell.", "In the study in r²SCAN, the last electron at a charge of −1 is bound hardly more deeply, if at all, than one that traps itself in the perfect crystal, which gains 0.39 eV with its self-interaction avoided. So it may belong or pass to the host, and that charge may not be stable."]}, "run_times": ["HSE06 single point, with a search for lower states, in our DFT code, 2 runs (60 atoms): 103 to 232 s each on 8 vCPUs (AMD EPYC).", "HSE06 relaxation, with a search for lower states, in our DFT code, 6 runs (60 atoms): 218 to 1,825 s each on 8 vCPUs (AMD EPYC, Intel Xeon).", "HSE06 band edges of the host in our DFT code (10 atoms): 26 s on 16 vCPUs (AMD EPYC).", "HSE06 relaxation of the host's own cell in our DFT code (10 atoms): 149 s on 8 vCPUs (Intel Xeon).", "HSE06 band edges of the host in our DFT code (10 atoms): 80 s on 8 vCPUs (Intel Xeon).", "DD-RSH-CAM single point, with a search for lower states, in our DFT code, 2 runs (60 atoms): 164 to 562 s each on 8 vCPUs (AMD EPYC).", "DD-RSH-CAM relaxation, with a search for lower states, in our DFT code, 7 runs (60 atoms): 348 to 7,381 s each on 8 vCPUs (AMD EPYC, Intel Xeon).", "DD-RSH-CAM band edges of the host in our DFT code (10 atoms): 46 s on 16 vCPUs (AMD EPYC).", "DD-RSH-CAM relaxation of the host's own cell in our DFT code (10 atoms): 126 s on 8 vCPUs (AMD EPYC).", "DD-RSH-CAM band edges of the host in our DFT code (10 atoms): 94 s on 8 vCPUs (AMD EPYC).", "HSE06 single point of a reference in our DFT code, 2 runs (1 to 2 atoms): 20 to 41 s each on 8 vCPUs (AMD EPYC).", "r²SCAN single point, with a search for lower states, in our DFT code, 4 runs (60 atoms): 42 to 275 s each on 8 vCPUs (AMD EPYC, Intel Xeon).", "r²SCAN single point of a reference in our DFT code, 2 runs (1 to 2 atoms): 5 to 8 s each on 8 vCPUs (AMD EPYC).", "G₀W₀ of the host in our DFT code (10 atoms): 34 s on 16 vCPUs (Intel Xeon).", "G₀W₀ of a doped supercell in our DFT code (60 atoms): 101 s on 16 vCPUs (Intel Xeon)."]}